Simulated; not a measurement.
{"formula": "Sr2Au3Sn4Ge", "space_group": "P-4m2", "property": "relaxed structure and formation energy", "method": {"name": "r²SCAN", "program": "dft", "known_error": "On alloys and other crystals with few anions or none in our tests, it missed measured formation enthalpies by 0.05 eV per atom and volumes by 1.5% on average. Its competing phases and elements may have used any of our builds. Put on one zero, their energies agreed within 0.13 meV per atom in nine of ten, but about one magnetic run in fifty ended in another state."}, "notes": ["A learned potential took the relaxation's first steps, and DFT finished it. No distortion of lower symmetry was looked for, except any that an order of spins or orbitals brings, so the crystal may be unstable against one.", "The values with spin–orbit coupling rest on a further run, with no atom moved. All the others leave it out.", "The hull is built from a list of measured and predicted phases of these elements, in the same method. Most of those were relaxed by a learned potential and then loosely by DFT, which in a few left the potential's cell as it was.", "In our tests the cohesive energies of 22 transition metals missed by 0.4 eV per atom on average, and a compound carries its elements' errors in proportion.", "The states at the Fermi level are averaged over about 0.1 eV.", "A label such as Au1 counts that element's sites, in the structure's order.", "The formation energy is relative to fcc Sr (ferromagnetic in r²SCAN, unlike the real metal; the moments lower that metal by about 8 meV per Sr atom), fcc Au, grey Sn and diamond Ge.", "Our list of phases has no other structure of this formula, so none was compared.", "r²SCAN puts grey tin, the reference for Sn, about 0.1 eV per atom too far below white tin, the metal (against the real difference in Mehl et al., arXiv:2010.07168). So a metal's formation energy can be about 0.1 eV too high for each Sn atom, as our fit to measured intermetallics also finds, with a wide scatter. That changes its energy above the hull only where elemental Sn is a competing phase."], "values": {"formation_energy_eV_per_atom": -0.505, "energy_above_hull_meV_per_atom": 32, "cohesive_energy_eV_per_atom": 3.58, "band_gap_eV": 0.0, "states_at_fermi_level_per_eV_per_atom": 0.32, "unenhanced_sommerfeld_coefficient_mJ_per_K2_per_mol_of_atoms": 0.74, "density_g_per_cm3": 8.59, "volume_Å3_per_atom": 25.39, "magnetic_order": "none", "formation_energy_with_spin_orbit_eV_per_atom": -0.514, "band_gap_with_spin_orbit_eV": 0.0, "states_at_fermi_level_with_spin_orbit_per_eV_per_atom": 0.3, "dimensions_of_bonding": 3, "is_polar": false, "nearest_neighbours_Å": {"Au–Sn": 2.67, "Sn–Ge": 2.78, "Sr–Sn": 3.59}, "neighbours": {"Sr": "8 Sn (4 at 3.59 and 4 at 3.75 Å), 6 Au (4 at 3.61 and 2 at 3.64 Å) and 2 Ge at 3.64 Å [1 more Sn at 4.24 Å]", "Au1": "4 Sn at 2.78 Å, 4 Ge at 3.34 Å and 4 Sr at 3.64 Å", "Au2": "5 Sn (1 at 2.67 and 4 at 2.82 Å) and 4 Sr at 3.61 Å", "Sn1 and Sn2": "4 Au at 2.82 Å, 4 Sn at 3.34 Å and 4 Sr at 3.75 Å [distorted cuboctahedron]", "Sn3": "3 Au (1 at 2.67 and 2 at 2.78 Å), 2 Ge at 2.78 Å and 4 Sr at 3.59 Å [1 more Sr at 4.24 Å]", "Ge": "4 Sn at 2.78 Å, 4 Au at 3.34 Å and 4 Sr at 3.64 Å"}, "lowest_mixture_of_other_formulas": [{"formula": "SrAu2Sn2", "space_group": "P4/nmm", "share_of_atoms": 0.5, "formation_energy_eV_per_atom": -0.585, "structure_is_from": "the Materials Project"}, {"formula": "SrAuSn", "space_group": "Pnma", "share_of_atoms": 0.3, "formation_energy_eV_per_atom": -0.815, "structure_is_from": "the Materials Project"}, {"formula": "Ge", "share_of_atoms": 0.1}, {"formula": "Sn", "share_of_atoms": 0.1}], "energy_above_that_mixture_meV_per_atom": 32}, "structure": {"cell": {"a": 4.727, "c": 11.361}, "sites": [["Sr", "2g", 0, 0.5, 0.2436], ["Au", "1a", 0, 0, 0], ["Au", "2g", 0, 0.5, 0.6359], ["Sn", "1c", 0.5, 0.5, 0.5], ["Sn", "1d", 0, 0, 0.5], ["Sn", "2g", 0, 0.5, 0.8707], ["Ge", "1b", 0.5, 0.5, 0]], "relaxed_in": "r²SCAN", "before_relaxation": {"source": "a calculated one from the Alexandria database", "space_group": "P-4m2", "cell": {"a": 4.738, "c": 11.645}, "sites": [["Sr", "2g", 0, 0.5, 0.2454], ["Au", "1a", 0, 0, 0], ["Au", "2g", 0, 0.5, 0.6388], ["Sn", "1c", 0.5, 0.5, 0.5], ["Sn", "1d", 0, 0, 0.5], ["Sn", "2g", 0, 0.5, 0.8698], ["Ge", "1b", 0.5, 0.5, 0]]}}, "notes_on_the_results": {"notes": ["No lower state came from starting with parallel spins."]}, "run_times": {"relaxation_and_ground_state": ["The learned potential PET-MAD, first guess at the structure, which DFT may not use (10 atoms): 18 s on 4 vCPUs (AMD EPYC).", "r²SCAN single point, 5 runs (10 atoms): from 14 s (32 k-points, spin-polarised) to 36 s (384 k-points) on 4 vCPUs (AMD EPYC), summing to 2.0 min.", "r²SCAN relaxation (10 atoms, 144 k-points, 5 steps): 44 s on 4 vCPUs (AMD EPYC).", "r²SCAN single point with band energies (10 atoms, 196 k-points, bands at 101 k-points): 16 s on 16 vCPUs (AMD EPYC).", "r²SCAN single point with density of states (10 atoms, 72 k-points, 576-point k-mesh for the density of states): 33 s on 4 vCPUs (AMD EPYC).", "r²SCAN+SOC single point with density of states (10 atoms, 72 k-points, 576-point k-mesh for the density of states): 32 s on 16 vCPUs (AMD EPYC).", "Together these used 27 vCPU-minutes."]}}